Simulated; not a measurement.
{"material": "A free film of antipolar orthorhombic (Pbca) Hf0.5Zr0.5O2 with (100) faces, 6 layers of cations thick, at -1.5% biaxial strain, bare", "series": ["A free film of antipolar orthorhombic (Pbca) Hf0.5Zr0.5O2 with (100) faces, 6 layers of cations thick, bare. What changes is the strain.", "A free film of Hf0.5Zr0.5O2 with faces that come from the fluorite cube's {100}, 6 layers of cations thick, at -1.5% biaxial strain, bare. What changes is the phase and its face.", "A free film of a compound in the phase antipolar orthorhombic (Pbca) with (100) faces, 6 layers of cations thick, at -1.5% biaxial strain, bare. What changes is the compound."], "method": "Plane-wave PAW DFT in VASP 6.6.1, with static nuclei and a 600 eV cutoff, on a neutral periodic film of Hf6Zr6O24 with 14 Å of vacuum and a dipole correction. It was cut from the crystal's r²SCAN+rVV10 structure (indexed on a cell of 10.023, 5.238 and 5.063 Å at 90.0°, 90.0° and 90.0°), with a face of 4.987 × 5.160 Å at 90.0°. Hf and Zr fill alternate planes, which cross the film. Energies are on a 2×2 k-mesh that is shifted off Γ. Levels are on a 2×2 one with Γ, which can miss a band's edge, and so are HSE06's energies, as differences from r²SCAN+rVV10's. One-shot HSE06 is HSE06's energy and levels on r²SCAN+rVV10's orbitals, without self-consistency. There is no vibrational energy, substrate or electrode. The learned potential PET-MAD, with an electrostatic term of ours, relaxed 177 arrangements of a face on 1 cut between the layers of cations, with the inside held, and then 34 whole films. It also relaxed 48 starts made from the forms that like films take at another thickness or strain, in a smaller cell or in a like compound, or from its own with Hf and Zr exchanged. This film comes from such a start. With steps from PET-MAD, r²SCAN+rVV10 relaxed 11 structures, and this is the lowest that keeps the phase. The others ended +0.15, +0.17, +0.19, +0.19, +0.21, +0.21, +0.23, +0.25, +0.33 and -1.44 eV from it. No larger cell was searched, and no other phase unless this film or a like one fell into it. Every atom was free, with no symmetry. The other functionals' values are single points on that structure and on its crystal's. By our own marks, a film keeps its phase if at most a twentieth of its middle layers' bonds break, as few are new, and as vectors they lie within 0.35 Å of the crystal's on average. A bond that moves by over 1.2 Å counts as broken.", "known_errors": ["r²SCAN+rVV10's bare surface energies, as means over Wulff shapes, against 17 measured on oxides, nearly all by calorimetry on powders: 28% off on average (our mark is 25%), and 7 are too large in size; the changes between them are 79% off (mark 50%), and 37 of 49 go the right way. This missed our marks. The measurements disagree too: monoclinic ZrO2 has 3.45 J/m² by its heat of solution (Radha et al., 2009), and 1.93 by that of adsorbing water (Drazin and Castro, 2015).", "r²SCAN+rVV10's shifts of the outer atoms, against 18 from diffraction on TiO2, Al2O3, MgO and ZnO: 64% off on average (our mark is 40%), and 12 are too large in size; 16 of 18 have the right sign. This missed our marks.", "The crystals' ionisation energies in HSE06, one-shot or self-consistent, against 9 from photoemission on oxides and GaN: 7% off on average (our mark is 10%), and 3 are too large in size; the changes between them are 71% off (mark 50%), and 24 of 27 go the right way. This missed our marks.", "A search with twice the effort, from another seed, found a lower form, by over 0.02 J/m², in 0 of 40 bare films that keep their phase. The largest gain was 0.00 J/m², or 0% of their mean surface energy.", "The records give the forms so found, but a film with no such start may have missed as much.", "In PBEsol, Quantum ESPRESSO's energies for each area differ from VASP's by 1.1% on average, in 82 of our bare films.", "On average over the 306 of our bare Hf0.5Zr0.5O2 films that had both, one-shot HSE06 differs from self-consistent HSE06 by 0.2% in the energy for each area, +0.05 eV (+0.6%) in the ionisation energy and +0.13 eV (+2.4%) in the gap."], "doubts": ["Some of these results are doubtful; see the notes after them."], "thickness_at_the_crystal's_density_nm": 1.52, "r²SCAN+rVV10_phase": "Of the 44 bonds that its middle has as cut, it has broken 2, and it has made 0 new. As vectors they lie 0.34 Å from the crystal's. The coordination there is 6.2. So it passes our marks. It is only metastable, as another film that was found lies 1.44 eV a cell (120 meV per cation) lower in r²SCAN+rVV10, at the same lattice. Of the 40 bonds that that one's middle has as cut, it has broken 13, and it has made 7 new. As vectors they lie 0.95 Å from the crystal's. The coordination there is 6.5. So it has left its phase, as it was cut. Of the compound's crystals that we calculated, each turned and strained to fit, the nearest to its middle is monoclinic (P2₁/c), with the atoms a root-mean-square 0.23 Å off, and the next is non-polar orthorhombic (Pbcn), at 0.30 Å. That is no close fit.", "energies": {"about": "The film's energy over that of its crystal under the same strain, for the area of its two faces, so it's their mean.", "excess_energy_J_per_m2": {"r²SCAN+rVV10": 2.261, "r²SCAN": 1.959, "PBEsol": 1.909, "LDA": 2.26, "one-shot HSE06": 1.827, "HSE06": 1.822, "spread_as_percent_of_the_main_value": 19}, "the_compound's_usual_phase": "monoclinic (P2₁/c)", "the_film's_energy_over_that_phase's_crystal_meV_per_cation": {"r²SCAN+rVV10": 647.8, "r²SCAN": 592.1, "PBEsol": 568.7, "LDA": 629.4, "one-shot HSE06": 563.0, "HSE06": 562.4}, "its_own_crystal's_part_of_that_meV_per_cation": {"r²SCAN+rVV10": 42.5, "r²SCAN": 67.8, "PBEsol": 57.7, "LDA": 24.4, "one-shot HSE06": 74.0, "HSE06": 74.5}}, "r²SCAN+rVV10_stress": {"about": "The film's stress beyond its crystal's, as the mean of its two faces. It's positive where a face would shrink, and x is along the cell's first axis.", "excess_stress_N_per_m": {"xx": 3.82, "yy": 7.33, "xy": 0.16}, "the_crystal's_own_GPa": {"xx": -6.38, "yy": -7.01, "xy": 0.01}}, "levels_eV": {"the_top's_vacuum_over_the_bottom's": {"r²SCAN+rVV10": -0.01, "r²SCAN": -0.01, "PBEsol": -0.01, "LDA": -0.02, "HSE06": -0.02}, "about_the_edges": "Against the vacuum beside each face. The film's own edges are its last filled and first empty levels, wherever in the film they lie. The crystal's edges are those of the bulk, placed by the mean potential at the middle layers' cations, so they leave out surface states and confinement.", "the_film's_own_edges": {"r²SCAN+rVV10": {"top": {"ionisation_energy": 7.54, "electron_affinity": 3.56}, "bottom": {"ionisation_energy": 7.56, "electron_affinity": 3.57}, "gap": 3.99}, "one-shot HSE06": {"top": {"ionisation_energy": 8.31, "electron_affinity": 3.09}, "bottom": {"ionisation_energy": 8.33, "electron_affinity": 3.1}, "gap": 5.22}, "HSE06": {"top": {"ionisation_energy": 8.27, "electron_affinity": 3.16}, "bottom": {"ionisation_energy": 8.29, "electron_affinity": 3.18}, "gap": 5.11}}, "the_crystal's_edges": {"r²SCAN+rVV10": {"top": {"ionisation_energy": 7.81, "electron_affinity": 3.3}, "bottom": {"ionisation_energy": 7.83, "electron_affinity": 3.32}, "gap": 4.51}, "one-shot HSE06": {"top": {"ionisation_energy": 8.57, "electron_affinity": 2.84}, "bottom": {"ionisation_energy": 8.59, "electron_affinity": 2.85}, "gap": 5.73}, "HSE06": {"top": {"ionisation_energy": 8.56, "electron_affinity": 2.91}, "bottom": {"ionisation_energy": 8.58, "electron_affinity": 2.93}, "gap": 5.65}}}, "r²SCAN+rVV10_structure": {"about": "Coordinations are Hoppe's effective ones, with their weighted bond lengths. An anion's charge is Bader's, with its hydrogens'. A face's anions are those down to 1.2 Å under its outer layer of cations.", "space_group_within_0.05_A": "P1", "its_cut_leaves_two_like_faces": true, "the_crystal": {"coordination": 6.9, "bond_A": 2.131, "bader_charge_e": 2.67, "anions": ["8 O on 3 cations at 2.10 Å, -1.33 e", "8 O on 4 cations at 2.16 Å, -1.34 e"]}, "layers_of_cations_from_the_top": {"coordination": [5.0, 6.4, 6.2, 6.2, 6.4, 4.9], "bond_A": [2.063, 2.126, 2.111, 2.11, 2.128, 2.059], "bader_charge_e": [2.6, 2.67, 2.66, 2.66, 2.67, 2.59]}, "spacings_between_them_A": [2.635, 2.568, 2.693, 2.551, 2.642], "their_changes_from_the_crystal's_percent": [-3.2, 9.2, -1.0, 8.5, -2.9], "each_face's_anions_and_any_foreign_ones_inside": {"top": ["2 O on 2 cations at 2.03 Å, -1.27 e", "1 O on 3 cations at 2.09 Å, -1.32 e", "1 O on 4 cations at 2.23 Å, -1.35 e"], "bottom": ["2 O on 2 cations at 2.03 Å, -1.27 e", "1 O on 3 cations at 2.08 Å, -1.32 e", "1 O on 4 cations at 2.23 Å, -1.35 e"]}, "cell_A": [[4.987, 0.0, 0.0], [0.0, 5.16, 0.0], [0.0, 0.0, 29.1]], "fractional_positions": {"O": "0.9818 0.8175 0.7600; 0.4790 0.2889 0.7537; 0.4495 0.7525 0.6954; 0.9618 0.3070 0.6908; 0.9596 0.8006 0.6723; 0.4356 0.2380 0.6614; 0.5080 0.7371 0.5995; 0.0209 0.3040 0.5961; 0.0002 0.8071 0.5878; 0.5473 0.2283 0.5722; 0.1506 0.6210 0.5142; 0.6171 0.8512 0.5100; 0.1171 0.1456 0.4911; 0.6483 0.3783 0.4839; 0.0487 0.7590 0.4264; 0.5015 0.1799 0.4123; 0.5180 0.6872 0.4044; 0.0156 0.2521 0.4003; 0.9382 0.7640 0.3382; 0.4480 0.2089 0.3283; 0.4573 0.7028 0.3100; 0.9431 0.2515 0.3032; 0.9833 0.7104 0.2461; 0.4757 0.1937 0.2400", "Zr": "0.7421 0.5647 0.7285; 0.7487 0.0568 0.6297; 0.7793 0.5259 0.5460; 0.7801 0.0128 0.4540; 0.7261 0.4414 0.3614; 0.7268 0.9518 0.2767", "Hf": "0.2271 0.0503 0.7213; 0.2198 0.5574 0.6389; 0.2791 0.9705 0.5462; 0.2775 0.4591 0.4531; 0.2548 0.9368 0.3704; 0.2422 0.4396 0.2734"}}, "notes_on_the_results": {"doubts": ["Any faces with which it leaves its phase are passed over, so its faces needn't be those that it has at other thicknesses.", "It may be partway to the polar orthorhombic (Pca2₁) phase, whose crystal, turned and evenly strained, fits its middle better than its own does: the atoms are a root-mean-square 0.24 Å off, against 0.27.", "It lies on another cut of the crystal than the one that breaks the fewest bonds, on which it ended higher or left its phase. Like films may lie on either cut, and a difference between them can be mainly due to that.", "Though it passes our marks, it may lie between the polar and antipolar phases, so its energy and stress aren't counted as its faces' own.", "No barrier towards the lower film was calculated, so this one may only rest on a shoulder on the way there."]}, "run_times": ["a crystal's r²SCAN+rVV10 relaxation in VASP, with steps from PET-MAD, 6 runs (12 to 24 atoms): 246 to 776 s each on 16 vCPUs (AMD EPYC, Intel Xeon).", "a search of the faces with the learned potential PET-MAD, 2 runs (36 atoms): 106 to 139 s each on 16 vCPUs (AMD EPYC).", "a film's r²SCAN+rVV10 relaxation in VASP, with steps from PET-MAD, 11 runs (36 atoms): 329 to 600 s each on 16 vCPUs (AMD EPYC, Intel Xeon).", "relaxations with the learned potential PET-MAD, 6 runs (36 atoms): 44 to 104 s each on 8 vCPUs (AMD EPYC, Intel Xeon).", "a film's single points in VASP, in r²SCAN+rVV10, r²SCAN, PBEsol and the LDA, with Bader's charges by critic2 (36 atoms): 836 s on 16 vCPUs (AMD EPYC).", "a film's one-shot HSE06 single point in VASP, after one in r²SCAN+rVV10 (36 atoms): 492 s on 16 vCPUs (AMD EPYC).", "a film's HSE06 single point in VASP, after one in r²SCAN+rVV10 (36 atoms): 4,241 s on 32 vCPUs (AMD EPYC).", "a crystal's single points in VASP, in r²SCAN+rVV10, r²SCAN, PBEsol and the LDA, with Bader's charges by critic2, 2 runs (24 atoms): 262 to 311 s each on 8 vCPUs (Intel Xeon).", "a crystal's one-shot HSE06 single point in VASP, after one in r²SCAN+rVV10, 3 runs (24 atoms): 177 to 281 s each on 16 vCPUs (AMD EPYC, Intel Xeon).", "a crystal's HSE06 single point in VASP, after one in r²SCAN+rVV10, 4 runs (12 to 24 atoms): 929 to 4,930 s each on 32 vCPUs (AMD EPYC).", "a crystal's single points in VASP, in r²SCAN+rVV10, r²SCAN, PBEsol and the LDA, with Bader's charges by critic2, 2 runs (12 to 24 atoms): 322 to 505 s each on 16 vCPUs (AMD EPYC).", "a crystal's one-shot HSE06 single point in VASP, after one in r²SCAN+rVV10 (12 atoms): 210 s on 8 vCPUs (AMD EPYC)."]}